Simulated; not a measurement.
{"formula": "Ba4SiSb4", "space_group": "P4_2/nmc", "property": "refractive index and optical absorption", "method": {"name": "r²SCAN+rVV10 by independent particles, moved to HSE06's gap, without excitons, local fields, phonons or spin–orbit coupling", "program": "dft", "known_error": "In our tests on 54 crystals with direct gaps over 1.2 eV, it missed the refractive index measured below the gap by 3% on average, while Abbe numbers were about a quarter too high, and absorption near the edge was often only half the measured."}, "notes": ["Coordinates of k are in the reciprocal axes of the conventional cell.", "The remaining notes are on the crystal's structure and ground state.", "The ground state's two gaps alone don't show whether spin–orbit coupling has inverted the bands.", "With spin–orbit coupling a gap in r²SCAN+rVV10 is usually too narrow, unless the bands are inverted, so it needn't be nearer the real one than the gap without."], "caution": "Some of these results are doubtful; see the notes after them.", "structure": {"origin_choice": 2, "cell": {"a": 9.898, "c": 7.165}, "sites": [["Ba", "8g", 0.25, 0.015, 0.5585], ["Si", "2a", 0.75, 0.25, 0.75], ["Sb", "8g", 0.25, 0.5254, 0.051]], "relaxed_in": "r²SCAN+rVV10", "starting_structure": "a calculated one from the Alexandria database"}, "values": {"refractive_index_at_long_wavelengths": 3.2, "electronic_permittivity": 10.3, "refractive_index_at_589_nm": 3.48, "refractive_index_at_589_nm_by_polarisation": {"across c": 3.42, "along c": 3.6}, "birefringence_at_long_wavelengths": 0.087, "birefringence_at_589_nm": 0.182, "abbe_number": null, "onset_of_direct_absorption_at_1_per_μm_eV": 1.02, "onset_above_band_gap_eV": 0.52, "onset_of_direct_absorption_at_10_per_μm_eV": 1.5, "direct_absorption_at_589_nm_per_μm": 21, "efficiency_of_an_ideal_solar_cell_0.5_μm_thick_by_direct_absorption_percent": 10.9}, "ground_state": {"method": "r²SCAN+rVV10", "program": "dft", "energy_above_hull_meV_per_atom": 33, "magnetic_order": "none"}, "notes_on_the_results": {"notes": ["Every transition is moved up by 0.27 eV, which makes the least direct gap 0.54 eV, as in HSE06. The band gap in HSE06 is 0.50 eV, and without phonons nothing is absorbed between the two.", "The transition across r²SCAN+rVV10's least direct gap, at a point near k = (0, 0, 0.13), is forbidden or nearly so: its Kane energy 2|p|²/m is under 0.01 eV. The first transition at that point whose mean Kane energy is 1 eV or more lies 0.89 eV higher.", "Direct absorption that is under 1 per μm, but can still matter in a thick piece, begins at the least direct gap of 0.54 eV.", "The polarisations' onsets lie close together: their spread, from where one reaches 1 per μm to where all do, is 0.07 eV.", "Up to 8 eV, the mean ε₂, smoothed by 0.1 eV, has peaks of 8.8 at 2.7 eV and 11 at 4.4 eV.", "Light of 589 nm lies above the direct gap, so the index there is the real part of a complex one, which we haven't tested and which can change fast with the wavelength. The mean index doesn't rise from 656 nm to 486, where it is 3.48 and 3.17, so it has no Abbe number.", "Sunlight (AM1.5G) offers 66.6 mA/cm² above the band gap of 0.50 eV, of which a film 500 nm thick on a mirror, with no reflection at its front, absorbs 49.7. With only the radiative loss of a perfect absorber with that gap, a film's efficiency would be 10.9%. That is as uncertain as the absorption near the edge.", "The shift exceeds the gap that it corrects, so the strength of the absorption near the edge is uncertain. If p, d or f levels of Sb form a band edge, spin–orbit coupling mixes them, which can brighten a weak or forbidden transition, though not one that parity forbids.", "Spin–orbit coupling, which is left out, narrows the least direct gap by 0.15 eV, and may move the onsets by as much. A solar cell's efficiency could be far from this one.", "The onsets share the error of HSE06's gap. In our tests on 27 semiconductors to which it gave under 1 eV, HSE06 missed the measured gap by 0.2 eV on average.", "The remaining notes are on the crystal's structure and ground state.", "In r²SCAN+rVV10, a gap as narrow as this crystal's is often half the real one, or less."]}, "run_times": {"this_property": ["HSE06 single point with band energies, 3 runs (18 atoms, 36 k-points): from 37 s (bands at 5 k-points) to 2.6 min (bands at 9 k-points) on 32 vCPUs (Intel Xeon), summing to 4.0 min.", "r²SCAN+rVV10 single point with independent-particle optics (18 atoms, 54 k-points, 262 bands, k·p interpolation between the k-points): 3.8 min on 4 vCPUs (Intel Xeon).", "r²SCAN+rVV10 single point with independent-particle optics (18 atoms, 54 k-points, 1 k-point for the optics, 65 empty bands): 1.7 min on 4 vCPUs (Intel Xeon).", "Together these used 2.5 vCPU-hours."]}}